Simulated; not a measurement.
{"what": "Modifying a surface, as before an etch: added H, on bare Nb(110)", "coverage": "3 H atoms in the cell, which is 3.3 per nm², or 1/4 for each (1×1) cell of the unreconstructed face", "series": "The coverage changes, through 1, 3, 4, 6, 9, 12, 18 and 24 in the cell.", "method": "Plane-wave PAW DFT in our DFT code, with a smooth cutoff centred on 570 eV, a shifted 3×4 mesh, a dipole correction, and Gaussian smearing of 0.2 eV, extrapolated to zero. Slabs and gases were relaxed in r²SCAN+rVV10. RPBE and rev-vdW-DF2 are single points on the r²SCAN+rVV10 structures and lattice, and of those only rev-vdW-DF2 has dispersion. The cell keeps the untreated lattice, so a modified layer can be strained. Energies have no zero-point, thermal or spin–orbit terms, and none is a barrier. Each slab's energy had a search for lower electronic states, spin-polarised ones included. Each gas is the lowest of a few shapes, in each functional's own lowest spin, which needn't be the measured ground state.", "starting_surface": "Nb₆₀, over 92.1 Å². The slab was cut from the bulk crystal, with 5 atomic layers. The lowest 2 are held at the bulk's places.", "search": "Basin hopping with short anneals, on the learned potentials PET-MAD-XS and PET-MAD-S (1.6), which have no spin, tried 7,792 structures, with the added atoms on the surface, in its bonds and beneath it. The lowest structures with other added elements were also tried here, first on a learned potential. The surface's own atoms could move, but none was added or lost. A structure didn't count if a molecule had come off (but for a hydride that hydrogen bonds hold), if two like added atoms had bonded, if one lay among the held atoms, or if it stood over 6 Å above the starting top. DFT calculated 16 of them and relaxed 13, with PET-MAD-S choosing the optimiser's steps. DFT ranked them without spin, apart from the few that had a search for lower states. The lowest in this cell needn't be the real surface's form, nor one that it can reach.", "known_errors": "This kind's check against measurements passed for structures, and missed for energies and levels. In r²SCAN+rVV10, 25 bond lengths of adatoms on metals, Si and Ge were off by a mean 1.3% (0.03 Å), and the commonest site was right in all 30 layers, though for I on Ni(100) the lowest structure was a rebuilt one, and not the measured overlayer. It overbound H, O, Cl and I on metals by a mean 12% of the bond to the free atom (0.41 eV in 14 cases, against a mark of 8%), and by 28% in the four with a halogen. On those 14, rev-vdW-DF2 erred by 12% and RPBE by 5%. They take the lowest calculated coverage, which can be below the measured one. In r²SCAN+rVV10, eight changes of a work function, ionisation energy or electron affinity were off by a mean 38% (0.51 eV, against a mark of 25%), and 11 of 12 measured signs were right. The largest error was 87% (2.6 eV), for O on diamond, where the search found a rebuilt layer that the real surface needn't have. Against nine measured enthalpies of reactions among main-group gases, the bare electronic energies were off by a mean 2% (0.16 eV) in r²SCAN+rVV10, 8% in RPBE, 5% in rev-vdW-DF2 and 2% in HSE06. Against four of tungsten's fluorides, which also lack spin–orbit coupling, r²SCAN+rVV10 overbound by a mean 7% (0.9 eV). Removal energies haven't been checked against measurements, and aren't etch rates. They can jump by several eV between coverages, with how well the hole heals. Of about 1,600 whose remaining atoms another calculation also reached, a fifth were over 10% lower with the rest in its lowest known form. RPBE's removal energies can be far below the others'. In one test each on Si, TiN and HfO₂, relaxing the slabs in RPBE at its own volume raised them by 1, 5 and 19% (up to 0.65 eV), which closed under a fifth of that difference. A second search, twice as hard and from another seed, ended over 0.05 eV a cell above or below the first in 3 of 78 plain overlayers, and in 33 of 76 rebuilt layers. Those 33 differed by a median 3% of the mean reaction energy (0.04 eV), and four by over 10%. On the same structures and one k-point, VASP differed from our DFT code by a mean 0.7% in both 173 reaction energies (0.01 eV) and 100 removal energies (0.03 eV).", "lowest_structure_in_r²SCAN+rVV10": "The added atoms lie on the surface, and break none of its back bonds.", "reaction_energies_eV (negative is downhill)": [{"reaction": "1/2 H₂(g) → H(surface)", "mean_from_the_starting_surface": {"r²SCAN+rVV10": -1.1, "RPBE": -0.83, "rev-vdW-DF2": -0.95}, "methods_on_its_sign": "they agree", "mean_from_1_to_3_in_the_cell": {"r²SCAN+rVV10": -1.11, "RPBE": -0.84, "rev-vdW-DF2": -0.95}}, {"reaction": "H(g) → H(surface)", "mean_from_the_starting_surface": {"r²SCAN+rVV10": -3.43, "RPBE": -3.12, "rev-vdW-DF2": -3.37}, "methods_on_its_sign": "they agree"}], "taking_off_an_atom": {"about": "The energy to take one atom of the surface into the gas, alone or with ligands from within 5 Å. PET-MAD-S ranked up to 12 unlike atoms that have enough within that reach, mostly with only their own and the nearest others, and DFT relaxed what the easiest of those left behind. That had no further search, so each value is an upper bound on its reaction's energy in this cell. A lone atom was taken from a modified site. Bonds and moves are net changes, since a like atom can drop into the hole. Only these products were tried.", "from_this_surface": [{"leaves_as": "Nb(g)", "its_unpaired_electrons_in_r²SCAN+rVV10": 5, "energy_eV": {"r²SCAN+rVV10": 8.13, "RPBE": 7.62, "rev-vdW-DF2": 8.67}, "methods_on_the_sign": "they agree", "bonds_cut": {"Nb–Nb": 6, "Nb–H": 1}, "net_bonds_gained_by_the_rest": {"Nb–H": 1}, "atoms_tried": 3, "largest_move_of_the_rest_Å": 1.18}], "from_the_starting_surface": [{"leaves_as": "Nb(g)", "its_unpaired_electrons_in_r²SCAN+rVV10": 5, "energy_eV": {"r²SCAN+rVV10": 8.08, "RPBE": 7.62, "rev-vdW-DF2": 8.63}, "methods_on_the_sign": "they agree", "bonds_cut": {"Nb–Nb": 6}, "atoms_tried": 2, "largest_move_of_the_rest_Å": 0.13}]}, "the_modified_layer": {"about": "All in r²SCAN+rVV10, as means over each group. For the surface's own atoms, two numbers are the values before and after the modification. Bonds are judged by distance. A back bond joins two of the starting surface's atoms, other than H and terminal groups, and counts as broken once it's 25% longer or another atom has gone into it. ICOHP (more negative for a stronger covalent bond, and not a bond energy) and the bond order ICOBI come from our DFT code's own, still provisional projection, and compare only between bonds of the same elements. Bader's charges are left out where their basins are in doubt. Löwdin's depend on the projection, and show only trends.", "added_atoms": [{"atoms": "3 H, bonded to 3 Nb", "height_over_those_Å": 1.04, "Bader_charge_e": -0.61, "Löwdin_charge_e": -0.25, "H–Nb": {"length_Å": 2.04, "ICOHP_eV": -1.65, "ICOBI": 0.25}}], "lowest_and_highest_added_atom_over_the_starting_top_Å": [1.06, 1.08], "mean_distance_to_the_nearest_like_added_atom_Å": {"H": 4.71}, "the_surface's_atoms": [{"atoms": "9 Nb, bonded to 1 H of the added atoms", "rise_Å": 0.03, "Bader_charge_e": [-0.1, 0.11], "change_of_Löwdin_charge_e": 0.09, "back_bonds_an_atom": {"before": 6.0, "kept": 6.0}, "kept_back_bonds": {"to": "Nb", "length_Å": [2.827, 2.84], "ICOHP_eV": [-2.13, -2.03], "ICOBI": [0.602, 0.572]}}], "broken_back_bonds_in_the_cell": 0}, "levels_eV": {"work_function_before_and_after": {"r²SCAN+rVV10": [4.69, 4.59], "RPBE": [4.38, 4.31], "rev-vdW-DF2": [4.72, 4.66]}, "its_change": {"r²SCAN+rVV10": -0.1, "RPBE": -0.08, "rev-vdW-DF2": -0.06}}, "other_structures": {"others_that_r²SCAN+rVV10_relaxed_to_within_0.01_to_0.2_eV_a_cell": 7, "some_with_other_sites_or_bonds (which needn't be the next lowest)": [{"r²SCAN+rVV10_energy_above_this_one_eV_a_cell": 0.57, "added_atoms": "2 H bonded to 3 Nb; 1 H bonded to 4 Nb, with at least one of those over 0.6 Å above it. Broken bonds of the surface's own: 0."}]}, "structure": {"about": "Relaxed in r²SCAN+rVV10, in Cartesian Å, and without its 36 deepest atoms.", "cell": [[10.925, 0.0, 0.0], [-3.973, 8.427, 0.0], [0.0, 0.0, 29.0]], "added": ["H -2.25 4.78 12.30", "H 3.70 7.59 12.30", "H 3.26 0.80 12.28"], "others": ["Nb 7.43 3.56 11.26", "Nb 5.44 7.77 11.26", "Nb -0.49 4.88 11.26", "Nb 2.51 6.29 11.26", "Nb 4.46 2.10 11.26", "Nb 1.50 0.70 11.26", "Nb -2.97 6.37 11.22", "Nb 6.91 0.73 11.22", "Nb 0.03 7.66 11.22", "Nb 9.93 2.07 11.22", "Nb 5.00 4.89 11.21", "Nb 1.98 3.52 11.21", "Nb 8.93 4.22 9.01", "Nb 3.97 7.03 9.00", "Nb 2.99 1.39 9.00", "Nb 0.50 2.79 8.99", "Nb 3.49 4.20 8.99", "Nb 8.42 1.42 8.99", "Nb 6.46 5.65 8.99", "Nb -1.48 7.01 8.98", "Nb 1.49 8.41 8.98", "Nb 5.95 2.82 8.95", "Nb 0.00 0.02 8.95", "Nb 1.01 5.59 8.94"]}, "second_code": {"method": "r²SCAN+rVV10 single points on the same structures, in our DFT code and in VASP (600 eV), in eV. Both use one k-point, so they compare the codes and aren't converged values.", "1/2 H₂(g) → H(surface)": {"our DFT code": -1.12, "VASP": -1.13}}, "run_times": ["r²SCAN+rVV10 relaxation of the starting surface in our DFT code, with other functionals' single points (60 atoms): 4,044 s on 16 vCPUs (Intel Xeon).", "r²SCAN+rVV10 relaxations of a gas in our DFT code, with other functionals' single points, 3 runs (1 to 2 atoms): 29 to 966 s each on 8 vCPUs (AMD EPYC).", "relaxations with the treatment undone, on the learned potential PET-MAD-S (1.6): 21 s on 32 vCPUs (AMD EPYC).", "r²SCAN+rVV10 relaxations of the surfaces that products leave behind, in our DFT code, with other functionals' single points, 2 runs (59 to 62 atoms): 915 to 1,564 s each on 32 vCPUs (AMD EPYC).", "basin hopping on the learned potentials PET-MAD-XS and PET-MAD-S (1.6), 2 runs (63 atoms): 402 to 599 s each on 16 vCPUs (AMD EPYC, Intel Xeon).", "r²SCAN+rVV10 relaxations of a coverage's candidates in our DFT code, with other functionals' single points (63 atoms): 5,836 s on 32 vCPUs (Intel Xeon).", "relaxations with a learned potential, and not DFT (63 atoms): 2 s on one shared H100.", "single point with r²SCAN+rVV10 in our DFT code, 2 runs (60 to 63 atoms): 335 to 360 s each on 16 vCPUs (AMD EPYC)."]}